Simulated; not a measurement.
{"formula": "BaZrF6", "space_group": "P2_1/c", "property": "phonon spectrum", "method": {"name": "harmonic phonons by finite displacements in r²SCAN", "program": "The DFT code for the forces and phonopy 4.13 for the interpolation, with our own scripts for the force constants and sums", "known_error": "In our tests of r²SCAN on insulators without moments, the highest optical frequency at Γ, without any longitudinal shift, was typically 1.3% from the measured one (91 crystals) and the entropy at 298 K 1.2% (62), with nine in ten within about 6 and 4%, but one soft polar mode was 30% too low."}, "notes": ["The force constants are from frozen waves at 8 distinct wavevectors, on a superlattice that is at least 13 Å across.", "The LO–TO splitting is from Born charges and ε∞ found by perturbation theory with r²SCAN.", "The optical frequencies at Γ are without the shift of the longitudinal modes.", "The sums over the modes are given whether or not the crystal survives to each temperature, and leave out anharmonicity and thermal expansion.", "An instability between the calculated wavevectors could be missed, as could a weak one to a uniform strain.", "The Debye temperature is that of a Debye spectrum with the same mean frequency, and can lie far from the usual one, which rests on the sound waves.", "The dispersion's lines are in the reciprocal axes of the conventional cell, and run from Γ up to the wave that doubles the primitive cell. A point with * is interpolated, which is least sure for the lowest branches, and can make a real mode imaginary. At ζ = 0 the longitudinal modes have their shift for that direction. Only the lowest and the highest modes are listed, and … stands for the rest.", "Wavevectors q are in the reciprocal axes of the conventional cell.", "The remaining notes are on the crystal's structure and ground state.", "The gap of a halide in r²SCAN is typically 25 to 35% too narrow, by our tests."], "structure": {"cell": {"a": 6.527, "b": 9.502, "c": 9.199, "beta": 127.25}, "sites": [["Ba", "4e", 0.0892, 0.181, 0.3618], ["Zr", "4e", 0.3802, 0.5362, 0.6355], ["F", "4e", 0.0485, 0.0316, 0.8855], ["F", "4e", 0.1803, 0.719, 0.5302], ["F", "4e", 0.228, 0.04, 0.6777], ["F", "4e", 0.3371, 0.1551, 0.2106], ["F", "4e", 0.426, 0.6041, 0.8595], ["F", "4e", 0.483, 0.6234, 0.4707]], "relaxed_in": "r²SCAN", "starting_structure": "a measured one from the Crystallography Open Database"}, "values": {"has_imaginary_modes": false, "highest_frequency_cm-1": 586, "optical_frequencies_at_gamma_cm-1": [33, 62, 68, 72, 74, 75, 84, 86, 89, 92, 96, 97, 97, 104, 106, 107, 108, 110, 124, 127, 130, 131, 142, 151, 151, 153, 159, 159, 161, 167, 174, 175, 178, 182, 187, 191, 198, 214, 216, 219, 222, 222, 230, 237, 239, 248, 249, 259, 259, 260, 262, 265, 271, 285, 287, 298, 301, 304, 313, 316, 317, 328, 334, 334, 336, 338, 343, 372, 378, 381, 388, 412, 420, 421, 426, 433, 437, 437, 441, 453, 466, 470, 473, 474, 477, 480, 493, 503, 548, 549, 553, 556, 567], "highest_longitudinal_frequency_at_gamma_cm-1": 586, "frequencies_at_zone_boundary_cm-1": {"q = (0, 1/2, 0)": [28, 28, 41, 41, 60, 60, 66, 66, 77, 77, 82, 82, 91, 91, 98, 98, 108, 108, 113, 113, 124, 124, 130, 130, 144, 144, 149, 149, 157, 157, 164, 164, 168, 168, 175, 175, 187, 187, 195, 195, 214, 214, 220, 220, 227, 227, 242, 242, 246, 246, 259, 259, 263, 263, 273, 273, 291, 291, 294, 294, 308, 308, 322, 322, 331, 331, 336, 336, 341, 341, 375, 375, 386, 386, 416, 416, 421, 421, 433, 433, 442, 442, 467, 467, 471, 471, 480, 480, 491, 491, 550, 550, 560, 560, 562, 562], "q = (1/2, 0, 1/2)": [34, 34, 50, 50, 54, 54, 61, 61, 72, 72, 86, 86, 90, 90, 93, 93, 98, 98, 103, 103, 112, 112, 125, 125, 139, 139, 152, 152, 159, 159, 168, 168, 184, 184, 185, 185, 198, 198, 209, 209, 215, 215, 224, 224, 229, 229, 240, 240, 243, 243, 249, 249, 258, 258, 267, 267, 298, 298, 299, 299, 312, 312, 313, 313, 328, 328, 338, 338, 357, 357, 380, 380, 383, 383, 409, 409, 420, 420, 435, 435, 460, 460, 464, 464, 477, 477, 491, 491, 505, 505, 510, 510, 551, 551, 563, 563], "q = (0, 1/2, 1/2)": [35, 35, 57, 57, 61, 61, 65, 65, 79, 79, 85, 85, 99, 99, 102, 102, 104, 104, 110, 110, 128, 128, 131, 131, 142, 142, 149, 149, 159, 159, 159, 159, 169, 169, 177, 177, 184, 184, 199, 199, 204, 204, 218, 218, 231, 231, 233, 233, 247, 247, 262, 262, 264, 264, 270, 270, 288, 288, 296, 296, 319, 319, 326, 326, 330, 330, 332, 332, 337, 337, 376, 376, 384, 384, 414, 414, 419, 419, 429, 429, 458, 458, 462, 462, 468, 468, 481, 481, 491, 491, 548, 548, 562, 562, 567, 567], "q = (1/2, 1/2, 1/2)": [40, 40, 44, 44, 60, 60, 65, 65, 69, 69, 86, 86, 88, 88, 92, 92, 99, 99, 101, 101, 113, 113, 128, 128, 139, 139, 149, 149, 163, 163, 165, 165, 181, 181, 187, 187, 200, 200, 205, 205, 214, 214, 226, 226, 229, 229, 240, 240, 241, 241, 248, 248, 258, 258, 272, 272, 292, 292, 298, 298, 312, 312, 313, 313, 333, 333, 337, 337, 356, 356, 380, 380, 383, 383, 407, 407, 420, 420, 436, 436, 461, 461, 466, 466, 479, 479, 486, 486, 500, 500, 515, 515, 552, 552, 562, 562], "q = (1/2, 0, 0)": [40, 44, 49, 56, 57, 62, 65, 68, 74, 75, 78, 79, 85, 90, 93, 97, 99, 100, 110, 111, 112, 121, 122, 135, 135, 138, 144, 151, 157, 170, 172, 173, 176, 177, 179, 186, 190, 203, 206, 207, 214, 217, 225, 229, 229, 229, 236, 238, 241, 246, 247, 258, 264, 265, 268, 273, 284, 286, 293, 301, 304, 309, 313, 319, 328, 333, 345, 345, 350, 356, 377, 378, 381, 397, 401, 409, 419, 424, 424, 431, 453, 454, 456, 458, 467, 485, 487, 490, 496, 498, 511, 546, 553, 554, 559, 577], "q = (1/2, 1/2, 0)": [43, 43, 52, 52, 57, 57, 69, 69, 75, 75, 80, 80, 94, 94, 95, 95, 102, 102, 108, 108, 112, 112, 122, 122, 138, 138, 156, 156, 161, 161, 168, 168, 175, 175, 184, 184, 197, 197, 207, 207, 214, 214, 227, 227, 232, 232, 236, 236, 243, 243, 252, 252, 265, 265, 268, 268, 284, 284, 297, 297, 308, 308, 316, 316, 338, 338, 339, 339, 352, 352, 378, 378, 390, 390, 405, 405, 421, 421, 426, 426, 456, 456, 458, 458, 474, 474, 483, 483, 506, 506, 531, 531, 554, 554, 565, 565], "q = (0, 0, 1/2)": [43, 43, 53, 53, 64, 64, 70, 70, 78, 78, 80, 80, 90, 90, 99, 99, 110, 110, 112, 112, 125, 125, 135, 135, 141, 141, 148, 148, 159, 159, 164, 164, 171, 171, 174, 174, 184, 184, 199, 199, 207, 207, 217, 217, 229, 229, 232, 232, 245, 245, 258, 258, 268, 268, 273, 273, 286, 286, 305, 305, 319, 319, 320, 320, 330, 330, 334, 334, 336, 336, 377, 377, 385, 385, 415, 415, 421, 421, 429, 429, 455, 455, 458, 458, 461, 461, 479, 479, 514, 514, 542, 542, 554, 554, 574, 574]}, "dispersion_cm-1": {"(ζ, 0, 0)": {"ζ = 0": [0, 0, 0, 33, 62, 69, 72, 74, 75, 84, 86, 89, 92, 96, 97, 99, 104, "…", 549, 553, 556, 562, 568], "ζ = 1/4*": [30, 33, 43, 52, 52, 63, 69, 69, 74, 76, 85, 85, 88, 95, 97, "…", 551, 552, 555, 559, 572], "ζ = 1/2": [40, 44, 49, 56, 57, 62, 65, 68, 74, 75, 78, 79, 85, 91, 93, "…", 546, 553, 554, 559, 577]}, "(0, ζ, 0)": {"ζ = 0": [0, 0, 0, 37, 62, 69, 72, 74, 75, 86, 87, 89, 92, 97, 97, 104, 106, "…", 548, 553, 556, 567, 568], "ζ = 1/4*": [16, 21, 30, 35, 61, 63, 67, 74, 76, 83, 87, 87, 88, 95, 96, "…", 548, 551, 554, 557, 566, 566], "ζ = 1/2": [28, 28, 41, 41, 60, 60, 66, 66, 77, 77, 82, 82, 91, 91, 98, 98, 108, 108, 113, 113, 124, 124, 130, 130, 144, 144, 149, 149, 157, 157, "…", 480, 480, 491, 491, 550, 550, 560, 560, 562, 562]}, "(0, 0, ζ)": {"ζ = 0": [0, 0, 0, 33, 62, 69, 72, 74, 75, 84, 86, 89, 92, 96, 97, 99, 104, "…", 548, 549, 556, 568, 586], "ζ = 1/4*": [22, 26, 45, 50, 62, 67, 72, 73, 74, 77, 80, 84, 84, 95, 102, "…", 546, 550, 557, 568, 582], "ζ = 1/2": [43, 43, 53, 53, 64, 64, 69, 69, 78, 78, 80, 80, 90, 90, 99, 99, 110, 110, 112, 112, 125, 125, 135, 135, 141, 141, 148, 148, 159, 159, "…", 479, 479, 514, 514, 542, 542, 554, 554, 574, 574]}}, "density_of_states": {"bin_width_cm-1": 40, "percent_of_modes": [2, 9, 12, 8, 10, 9, 9, 8, 7, 4, 6, 7, 4, 4, 2]}, "mean_frequency_cm-1": 262, "mean_frequency_by_element_cm-1": {"Ba": 92, "Zr": 244, "F": 294}, "debye_temperature_of_the_mean_frequency_K": 504, "widest_gap_cm-1": 15, "branch_groups": [{"branches": 70, "range_cm-1": [0, 357], "kinetic_energy_percent": {"F": 70, "Ba": 17, "Zr": 13}}, {"branches": 26, "range_cm-1": [372, 586], "kinetic_energy_percent": {"F": 87, "Zr": 12}}], "zero_point_energy_meV_per_atom": 48.8, "vibrational_free_energy_meV_per_atom": {"50 K": 48, "100 K": 46, "200 K": 32, "298 K": 9, "600 K": -101, "1000 K": -303}, "vibrational_entropy_J_per_K_mol_atoms": {"50 K": 2.8, "100 K": 8.1, "200 K": 18.3, "298 K": 26.2, "600 K": 42.2, "1000 K": 54.6}, "isochoric_heat_capacity_J_per_K_mol_atoms": {"50 K": 4.9, "100 K": 10.9, "200 K": 18.2, "298 K": 21.3, "600 K": 23.9, "1000 K": 24.6}, "isochoric_specific_heat_at_298_K_J_per_g_K": 0.497, "mean_on_site_force_constant_N_per_m": {"Ba": 89, "Zr": 469, "F": 118}, "rms_displacement_along_one_axis_at_298_K_Å": {"Ba": 0.113, "Zr": 0.101, "F": 0.128}, "rms_displacement_along_one_axis_at_0_K_Å": {"Ba": 0.041, "Zr": 0.038, "F": 0.065}, "rms_displacement_by_axis_at_298_K_Å": {"Ba": {"a": 0.11, "b": 0.119, "c": 0.099}, "Zr": {"a": 0.109, "b": 0.1, "c": 0.096}, "F": {"a": 0.124, "b": 0.132, "c": 0.122}}}, "ground_state": {"method": "r²SCAN", "program": "dft", "energy_above_hull_meV_per_atom": 0, "magnetic_order": "none"}, "notes_on_the_results": {"notes": ["The zone's boundary is listed only where a wave doubles the cell. The softest mode there has 44% of its kinetic energy on Ba, 30% on F and 26% on Zr. F moves furthest."]}, "run_times": {"this_property": ["r²SCAN single point (32 atoms, 32 k-points): 37 s on 4 vCPUs (AMD EPYC).", "r²SCAN single point, 219 runs: from 10 s (32 atoms, 32 k-points) to 47 s (64 atoms, 16 k-points) on 16 vCPUs, summing to 93 min.", "r²SCAN DFPT permittivity and Born charges with their ground state (32 atoms, 24 k-points, further k-points of its own for the field's response): 25 s on 16 vCPUs (AMD EPYC).", "phonopy, phonon spectrum and thermal properties from given force constants (32 atoms): 8 s on 4 vCPUs (AMD EPYC).", "phonopy, phonon density of states from given force constants (32 atoms): 4 s on 4 vCPUs (AMD EPYC).", "phonopy, phonon dispersion from given force constants (32 atoms): 2 s on 4 vCPUs (AMD EPYC).", "Together these used 25 vCPU-hours."]}}